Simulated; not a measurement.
{"formula": "Ni12CuZn3", "space_group": "P4/mmm", "property": "Bader charges", "method": {"name": "r²SCAN, with Bader's analysis of the density", "program": "our DFT code", "known_error": "In our tests on over 100 crystals, our DFT code's and VASP's mean charges of an element differed by 0.01 e in the median, and by about 0.3 e at most, in perchlorates, where our DFT code's match a calculation with all the electrons."}, "notes": ["Sites are numbered by element in the order of the structure's list, and are given only where an element's atoms differ by 0.05 e or more.", "A Bader charge is not an oxidation state: in a salt it's usually smaller, and in an alloy it also counts how the atoms share the space.", "Our own script averages the atoms' charges, and gives any maximum of the density on a bond between two like atoms of a non-metal or metalloid to those atoms.", "Electrons between the atoms, as in an electride, count as an atom's unless the density has a maximum there.", "The remaining notes are on the crystal's structure and ground state.", "r²SCAN can give a metal moments that are too large, or that the real one lacks, and can choose the wrong order."], "values": {"mean_charges_e": {"Ni": -0.08, "Cu": 0.05, "Zn": 0.32}, "charges_of_unlike_sites_e": {"Ni1": -0.03, "Ni2": -0.11, "Ni3": -0.1, "Ni4": -0.06, "Ni5": -0.11}, "mean_basin_volumes_Å3": {"Ni": 11.1, "Cu": 10.5, "Zn": 10.4}}, "structure": {"cell": {"a": 3.525, "c": 14.076}, "sites": [["Ni", "1a", 0, 0, 0], ["Ni", "1b", 0, 0, 0.5], ["Ni", "2g", 0, 0, 0.2486], ["Ni", "4i", 0, 0.5, 0.1229], ["Ni", "4i", 0, 0.5, 0.3742], ["Cu", "1c", 0.5, 0.5, 0], ["Zn", "1d", 0.5, 0.5, 0.5], ["Zn", "2h", 0.5, 0.5, 0.2487]], "relaxed_in": "r²SCAN", "starting_structure": "a calculated one from the Alexandria database"}, "ground_state": {"method": "r²SCAN", "program": "our DFT code", "energy_above_hull_meV_per_atom": 31, "magnetic_order": "ferromagnetic"}, "run_times": {"this_property": ["Our DFT code, r²SCAN single point with Bader charges (16 atoms, 1,176 k-points, spin-polarised): 3.5 min on 16 vCPUs (Intel Xeon)."]}}